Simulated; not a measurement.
{"property": "migration barrier, by several methods", "host": "SnO", "host_structure": "tetragonal", "defect": "interstitial Ag", "charge": 1, "unpaired_electrons": 0, "definition": "The highest point of the lowest path that was found on which the guest can travel without end in at least one direction, counted from the defect's lowest form (a form is a relaxed local minimum), at a fixed charge and spin. As for diffusion in equilibrium, the path needn't pass through that form, though a guest that starts there has to get out of it first. The guest may take a host atom's site while that atom stays beside it (within 3.3 Å for the lowest form, unless the path has a lower one, and about 4.7 Å on the way, or 0.3 Å more in the larger cell). It leaves out the energy to form the defect, and any trapping at others. That path is r²SCAN's, for travel within the (0 0 1) plane. A rough first look in r²SCAN tried the charges +2, +1 and 0, and set aside +2 and 0, for which it had no lowest form that held its carriers. This one was taken as the only one left. It needn't be the stable one at a given Fermi level.", "in_every_method": "The structures are r²SCAN's, in fixed supercells on the host's r²SCAN lattice, and the other methods' values are at those. A method shares the doubts of those that it builds on. There is no zero-point, thermal or spin–orbit term, and the two functionals have no added dispersion term. The values are for supercells with no spin polarisation, and a state with opposite moments on two parts of the defect can be lower. A charged cell has a uniform background, and no correction, which would nearly cancel in a barrier.", "check_against_measurements": "The only measured barriers of interstitials in oxides were of H, Li and He in TiO₂, SnO₂ and In₂O₃. The methods agreed far better with each other than with those. The search can miss a lower form or path, which no later method would mend, and a measured barrier can include trapping or be along a harder direction.", "methods": [{"method": "r²SCAN", "program": "dft", "how": "Plane-wave PAW DFT, on the host's r²SCAN lattice, with the supercell fixed and all atoms free. Forms were relaxed from many starts and joined by climbing-image elastic bands, in r²SCAN at 420 eV, in 64 sites with one mean-value k-point. The search then went on from its low forms and hops in 216 sites with one mean-value k-point. In all it took 63 relaxations and 29 bands in r²SCAN. r²SCAN's barrier is from single points on the deciding structures, at 520 eV with 2×2×2 k-points. Those runs were made earlier, and aren't among the times below.", "known_error": "It missed 5 measured barriers in oxides by 0.42 eV on average (at worst 1.16 too low).", "barrier_eV": 0.41}, {"method": "HSE06", "program": "dft", "how": "r²SCAN's value, plus the change from r²SCAN to HSE06 in self-consistent single points, in 64 sites at 520 eV with one mean-value k-point.", "known_error": "It missed 5 measured barriers in oxides by 0.44 eV on average (at worst 1.17 too low).", "barrier_eV": 0.43}, {"method": "RPA+ on r²SCAN's orbitals", "program": "dft", "how": "r²SCAN's value, plus the change from r²SCAN to exact exchange with random-phase correlation and a local short-range correction, evaluated once on r²SCAN's orbitals. That is for the whole cell of 64 sites at 500 eV, without the cores' correlation, at the one k-point (½, ½, 0).", "known_error": "It missed 5 measured barriers in oxides by 0.47 eV on average (at worst 1.16 too low). Another k-point moved its change by up to 0.24 eV in a test with a small gap, and by 0.03 or less in four others.", "barrier_eV": 0.34, "each_run_with_its_scf": ["18.6 minutes on 32 vCPUs, with 21 GiB", "18.4 minutes on 32 vCPUs, with 21 GiB"]}, {"method": "RPA+ on HSE06's orbitals", "program": "dft", "how": "HSE06's value, plus the change from HSE06 to exact exchange with random-phase correlation and a local short-range correction, evaluated once on HSE06's orbitals. That is for the whole cell of 64 sites at 500 eV, without the cores' correlation, at the one k-point (½, ½, 0).", "known_error": "It missed 5 measured barriers in oxides by 0.47 eV on average (at worst 1.16 too low). Other k-points moved its change by up to 0.05 eV in five hops in Si and Ge.", "barrier_eV": 0.36, "each_run_with_its_scf": ["23.5 minutes on 32 vCPUs, with 32 GiB", "21.8 minutes on 32 vCPUs, with 32 GiB"]}, {"method": "CCSD(T) embedded in RPA+", "program": "dft", "how": "The value in RPA+ on HSE06's orbitals, plus the change when coupled cluster with singles, doubles and perturbative triples replaces it for 74 electrons on and around 1 Ag, 1 O and 4 Sn, in the same cell and at the same k-point. It keeps about 8 to 11 virtual natural orbitals for each occupied one, with an MP2 correction for more. The rest of the crystal stays in RPA+.", "known_error": "It missed 5 measured barriers in oxides by 0.46 eV on average (at worst 1.13 too low). A larger region or more virtual orbitals moved it by up to 0.03 eV in five simple closed-shell hops.", "barrier_eV": 0.46, "each_run_with_its_scf_and_rpa": ["83.3 minutes on 32 vCPUs, with 39 GiB", "77.7 minutes on 32 vCPUs, with 39 GiB"]}], "warnings_in_those_runs": {"correlation_precision": "With these settings, the correlated method runs partly below double precision."}, "structures": {"about": "r²SCAN's places in the smaller cell, in Å, of the atoms near the change, at the minimum and then at the saddle, where like atoms are paired by nearness. The saddle needn't lie beside the minimum, so the arrows needn't show a single hop, and an atom's periodic image may be nearer to the guest than the place that is shown. A star marks CCSD(T)'s region.", "unit_cell_ang": [[3.808, 0.0, 0.0], [0.0, 3.808, 0.0], [0.0, 0.0, 4.94]], "supercell_ang": [[-7.615, 7.615, 0.0], [-7.615, -7.615, 0.0], [7.615, 0.0, 9.879]], "atoms": ["Ag* 0.00 0.00 0.00 → 0.00 -1.02 0.41", "O* 0.00 0.02 2.94 → 0.00 0.05 2.58", "Sn* 0.00 -1.94 -1.72 → 0.00 -1.98 -1.89", "Sn* 1.93 0.03 1.73 → 2.15 0.12 1.52", "Sn* -1.93 0.03 1.73 → -2.15 0.12 1.52", "Sn* 0.00 1.96 -1.70 → 0.00 1.84 -1.45", "O 0.00 0.01 -2.90 → 0.00 -0.04 -2.80", "O 1.93 -1.88 2.70 → 1.99 -1.78 2.63", "O -1.93 -1.88 2.70 → -1.99 -1.78 2.63"]}, "run_times": ["r²SCAN single point, in the DFT code, 2 runs (65 atoms): 10 s each on 16 vCPUs (AMD EPYC).", "HSE06 single point, in the DFT code, 2 runs (65 atoms): 47 to 51 s each on 16 vCPUs (AMD EPYC).", "RPA+ single point on r²SCAN's orbitals, in the DFT code, 2 runs (65 atoms): 1,106 to 1,120 s each on 32 vCPUs (AMD EPYC).", "RPA+ single point on HSE06's orbitals, in the DFT code, 2 runs (65 atoms): 1,311 to 1,414 s each on 32 vCPUs (AMD EPYC).", "CCSD(T) within RPA+ single point on HSE06's orbitals, in the DFT code, 2 runs (65 atoms): 4,661 to 5,001 s each on 32 vCPUs (AMD EPYC)."]}